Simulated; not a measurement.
{"material": "amorphous Ta₆₂Nb₂₄La₁₄ oxide", "nominal_atomic_percent": {"La": 4.17, "Nb": 7.14, "O": 70.24, "Ta": 18.45}, "how_its_cells_were_made": "The learned potential PET-MAD-S 1.6 cooled 6 melts of about 101 atoms (starting temperature 4100 to 4400 K) at 89 to 96 K/ps, with its pressure corrected to DFT's, to 45% of their starting temperature, and then to 300 K in a few ps. VASP, in r²SCAN+rVV10 without spin, then relaxed each glass's atoms and volume at 0 K. Springs kept the hot anions from pairing. So fast a quench leaves more disorder than a real glass has, and the composition may really crystallise or unmix.", "cell": "Number 1 of 6. One cell's values scatter about the glass's.", "atoms_in_the_cell": {"La": 4, "Nb": 7, "O": 71, "Ta": 19}, "structure": {"method": "A learned potential's quench, last relaxed in r²SCAN+rVV10 by our DFT code.", "cubic_cell_side_angstrom": 11.414, "positions_angstrom": {"La": [[8.18, 4.56, 4.6], [9.87, 7.29, 7.97], [0.94, 1.27, 6.86], [3.67, 1.8, 3.95]], "Nb": [[3.71, 8.22, 5.12], [6.49, 5.33, 8.07], [0.32, 3.77, 2.91], [1.81, 1.71, 0.61], [8.89, 1.52, 6.85], [1.26, 10.54, 3.35], [9.51, 10.0, 6.08]], "O": [[5.99, 8.38, 2.54], [5.03, 2.64, 1.95], [2.64, 9.78, 10.98], [2.55, 8.57, 6.53], [0.02, 9.05, 11.03], [9.76, 5.54, 5.98], [10.88, 2.67, 1.5], [3.68, 2.07, 6.54], [6.12, 3.66, 10.96], [1.46, 5.26, 2.61], [10.94, 10.21, 2.84], [6.56, 1.05, 11.24], [1.78, 3.45, 11.19], [3.48, 6.87, 3.79], [5.29, 5.86, 1.13], [0.0, 2.9, 9.45], [5.45, 6.55, 9.31], [4.75, 11.11, 9.43], [5.01, 10.99, 1.5], [10.67, 0.54, 8.36], [0.68, 7.77, 8.85], [0.71, 6.36, 6.59], [7.47, 11.05, 2.26], [11.41, 7.4, 2.47], [9.94, 4.59, 2.7], [7.79, 2.45, 5.79], [0.04, 3.6, 4.7], [3.95, 3.95, 4.74], [2.52, 0.29, 8.12], [5.39, 9.02, 10.93], [6.93, 5.57, 6.34], [10.29, 2.85, 6.93], [7.1, 9.87, 4.7], [2.05, 11.41, 1.98], [1.61, 3.68, 6.68], [10.71, 9.5, 7.25], [7.35, 7.42, 0.22], [10.0, 8.75, 4.72], [5.67, 0.74, 3.6], [6.58, 5.18, 3.08], [9.44, 11.41, 10.98], [8.43, 1.51, 8.77], [1.62, 0.31, 4.73], [8.49, 7.1, 3.01], [10.87, 5.1, 8.49], [4.86, 4.28, 7.75], [2.53, 7.75, 1.07], [5.15, 10.96, 6.63], [5.37, 8.18, 5.98], [0.47, 0.91, 11.02], [7.49, 3.91, 8.7], [1.85, 8.75, 3.79], [10.53, 4.85, 11.21], [8.25, 8.59, 6.68], [8.67, 8.81, 9.8], [1.17, 6.29, 11.0], [8.9, 2.64, 10.87], [3.35, 1.06, 11.36], [3.08, 7.73, 9.31], [1.84, 2.54, 2.48], [4.23, 9.81, 4.16], [9.06, 9.09, 1.36], [7.63, 2.7, 1.94], [10.08, 0.43, 5.69], [6.34, 9.15, 8.46], [2.08, 5.25, 8.75], [7.82, 6.63, 8.82], [7.87, 5.06, 0.96], [7.96, 11.09, 6.87], [5.6, 1.92, 8.66], [3.38, 6.13, 6.46]], "Ta": [[9.68, 9.61, 11.1], [6.97, 2.37, 9.82], [11.22, 4.62, 6.67], [2.16, 7.02, 7.75], [1.7, 8.08, 10.57], [4.3, 10.55, 11.14], [10.33, 1.44, 9.92], [6.06, 4.16, 1.37], [9.92, 8.37, 2.9], [4.3, 0.69, 7.84], [3.49, 4.16, 6.48], [6.85, 6.84, 1.92], [5.97, 10.19, 3.27], [6.56, 9.58, 6.69], [9.41, 3.89, 0.88], [1.95, 7.09, 2.64], [6.5, 1.15, 1.73], [6.62, 7.86, 9.89], [0.79, 4.66, 10.04]]}}, "density": {"method": "The volume that VASP's r²SCAN+rVV10 gave after the learned potential's quench.", "known_error": "It was 4% from the measured density (root mean square) in 45 oxide glasses and dense films.", "g_per_cm3": 6.45}, "thermal_conductivity": {"method": "Calculated by the harmonic theory of Allen and Feldman, in r²SCAN+rVV10 without spin, by our plane-wave PAW DFT code. That relaxed the cell's atoms again at its volume, to 0.003 eV/Å, and found its force constants by perturbation theory, at 500 eV and Γ. They were interpolated to 4×4×4 wavevectors, with the long-ranged forces of the Born charges. A mode's diffusivity sums its couplings to the others by the heat flux, and we gave that sum's delta function a Gaussian's standard deviation of 1 meV, which is four spacings of the lower half of the modes. The modes have Bose–Einstein statistics, and the structure is frozen at every temperature. Anharmonicity, the long free paths of sound waves, any electrons' heat and a film's interfaces are left out.", "known_error": "It usually reads low, and it failed its check on films. For about 55 bulk oxide glasses at room temperature, it gave a median 0.8 of the measured value, and 0.65 to 1.1 for eight in ten. About a quarter of those were measured as diffusivities, which we multiplied by our own heat capacities. For 19 oxide and nitride films the median was 0.8 too, but that range was 0.5 to 1.6, and it predicted the changes between one laboratory's films no better than assuming none. In–Zn and In–Ga–Zn oxides read 0.45 to 0.75, and no oxide of Hf or Zr could be checked. Other temperatures are nearly unchecked, and the cold values can be much lower still, as Si₃N₄'s was at 100 K.", "at_300_k_w_per_m_k": 0.615, "along_x_y_and_z_at_300_k_w_per_m_k": [0.557, 0.655, 0.632], "by_temperature_w_per_m_k": {"100 K": 0.333, "150 K": 0.439, "200 K": 0.516, "250 K": 0.573, "300 K": 0.615, "400 K": 0.67, "500 K": 0.703, "600 K": 0.723}}, "dielectric_response": {"method": "Perturbation theory in r²SCAN+rVV10 by our DFT code, on a shifted 2×2×2 mesh, with the ions' part from the harmonic modes at Γ. One soft mode can dominate that part in a cell.", "known_error": "These weren't themselves checked against measurements. In 356 oxide cells both constants were a median 2% above those of a method in VASP, whose static constant erred by about 25% against measured oxides. That one was 1.6 to 1.8 times too high for five of nine films with much La or Zr, and only 0.4 to 0.6 of the four highest measured constants, those of Nb₂O₅, SrTa₂O₆, LaLuO₃ and a bismuth borate.", "electronic_dielectric_constant": 4.14, "static_dielectric_constant": 20.0, "mean_born_charges_e": {"La": 4.45, "Nb": 5.4, "O": -2.45, "Ta": 6.21}}, "run_times": ["r²SCAN+rVV10 relaxation, perturbation theory with a field and Allen–Feldman sums in our DFT code (101 atoms): 714 s on 16 vCPUs (AMD EPYC)."]}